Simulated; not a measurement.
{"step": "SiI3N(CH3)2* → N(CH3)2* + SiI3*", "face": "C54-TiSi₂(131)", "about": "Part of a network of reactions for the thermal atomic layer deposition of TiSi2 on itself. The slab was cut from the crystal at rev-vdW-DF2's lattice (a = 4.805, b = 8.267, c = 8.541 Å), and is 7.5 Å thick, with its lowest 50% of atoms held and Si and Ti outermost. In rev-vdW-DF2 its surface energy is 10% above that of the lowest face that was tried, (111), at chemical potentials midway between those of the film's equilibria with its two neighbouring solids. In rev-vdW-DF2's tests of this slab with Cl, CO and an adatom, a finer k-mesh than the energies' moved an energy of adsorption by up to 0.01 eV (0.8%), a wider cell (where the site was the same) by 0.008 eV (0.5%), and more held layers by 0.01 eV (0.7%), where the percentages are of those energies' mean size. By rev-vdW-DF2's static energies this ending would take up more Si even at the film's Si-poor limit, so a lone fragment here binds to a face that would probably be partly covered. The film is taken to be this form of the crystal, though it may grow in another, or be amorphous.", "method": "Plane-wave PAW DFT in our DFT code. rev-vdW-DF2 made the structures and vibrations, from starts that learned potentials proposed, and r²SCAN+rVV10, optB88-vdW and RPBE are single points on those structures. optB88-vdW is close kin to rev-vdW-DF2, so their agreement shows little, and RPBE has no dispersion, so it binds large fragments too weakly. A star marks what is adsorbed. Each fragment is alone in its cell on a clean face, where a film that grows is crowded and rough. Energies are electronic, with no zero-point energy unless they say so. The slab is Ti24Si48, with its lowest 36 atoms held, in a cell of 1.11 nm² by 27.5 Å, with a dipole correction. Its k-mesh is 2×2 shifted for structures and 3×3 shifted for energies, which are extrapolated from a Gaussian smearing of 0.2 eV. Each energy had a search for lower electronic states. rev-vdW-DF2's also tested for a magnet, and the other methods have spin only where it found one. Wavenumbers are with the slab held still, so by the reduced mass the stretch of a bond to one of its atoms is too low, by up to about half where that atom is much the lighter. Reactants and products are each at their lowest found, and apart, from runs that aren't among those timed here. For a metal complex that any cycle doses, a whole silane, H2, O2, O3 and N2O, that is only among the forms in which it lands from the gas. Free molecules and solids were relaxed in rev-vdW-DF2 too, in cells and meshes of their own, and each method has one cutoff for them and the slab. Atoms count as bonded within 1.22 times the sum of their covalent radii plus 0.1 Å, and hollows of different stacking aren't told apart.", "search": "The learned potential PET-MAD began 36 scans and 80 guesses with the bonds half made, and refined the lowest. Another learned potential climbed from 32 copies of the lowest tops. DFT tried 2 of the lowest paths, and a lower one may exist. Moves between sites and conformers are taken to be faster than the step. One calculator jumped between all these structures, which is the likely cause of any warning on its trajectory's energy.", "known_errors": ["Against 15 barriers of small molecules on Ru, Rh, Ir and NiAl, derived from measurements (three are those of functionals that match molecular beams, one of them RPBE), the mean absolute error was 0.41 eV (46% of the mean size) in rev-vdW-DF2, 0.50 (55%) in r²SCAN+rVV10, 0.35 (39%) in optB88-vdW and 0.16 (18%) in RPBE. On average rev-vdW-DF2 put the 7 from the gas 0.56 eV (77%) too low, the 5 splittings on the surface 0.29 eV (31%) too low and the 3 recombinations 0.28 eV (22%) too high. In rev-vdW-DF2, 29 differences between them of over 0.2 eV (0.87 on average) were 58% off, and 86% had the right sign. So rev-vdW-DF2 missed our pass mark (0.2 eV and 25%, with differences under 50% off and 85% right in sign). RPBE met it. Trends between faces are barely tested. No measured case had a halogen, a precursor or a large ligand, or was on Mo or a silicide.", "A random 162 steps were searched again on PET-MAD alone, about three times as hard and from another seed. In rev-vdW-DF2 its top was over 0.1 eV lower (about 14% of a typical barrier) in 24, and that much higher in 11. Only 10 of the lower ones were converged saddles that lead to the products, and those were at most 0.5 eV lower.", "As a test of the program alone, VASP made r²SCAN+rVV10 single points on the same structures for 1099 steps of smaller fragments without spin. Its barriers differed from our DFT code's by a mean 0.004 eV (0.6% of their mean size), and by at most 0.03."], "outcome": "On the lowest proposed path DFT couldn't converge this step's saddle, so the barrier is only an estimate, which may be too high or too low. The top is no stationary point: DFT relaxed it with its reacting coordinates held where PET-MAD's path was highest, and with springs on any other bond within the adsorbate that was about to part. Its distances from the slab were held too, as a first relaxation slid away from that point or was otherwise unsound. ", "reaction_energy_eV": {"rev-vdW-DF2": -1.73, "r²SCAN+rVV10": -1.63, "optB88-vdW": -1.64, "RPBE": -1.48, "range": "0.25 eV, 15% of their mean size (0.10 eV without RPBE)", "signs": "agree"}, "in_rev-vdW-DF2": {"apart": {"SiI3N(CH3)2*": "I to 1 Ti (×2)", "N(CH3)2*": "N to 1 Ti", "SiI3*": "I to 1 Ti (×2); Si to 1 Si and 2 Ti"}, "at_the_top": {"bonds_to_the_slab_Å": {"N5–Si(s)": [2.08], "Si10–Ti(s)": [2.65], "I12–Ti(s)": [2.76], "I13–Ti(s)": [2.8, 2.94]}, "own_bonds_Å": {"C1–N5": 1.51, "N5–C6": 1.49, "N5–Si10": 2.05, "Si10–I11": 2.61, "Si10–I12": 3.01, "Si10–I13": 3.0}, "bader_charge_e": -1.2, "bader_charges_e": {"C1": 0.24, "N5": -1.35, "C6": 0.26, "Si10": 0.81, "I11": -0.41, "I12": -0.46, "I13": -0.43}, "work_function_eV": {"clean": 4.38, "with_it": 4.62}, "d_band_centre_of_the_bonded_atoms_when_clean_eV": 1.04, "largest_move_of_a_slab_atom_Å": 0.2, "wavenumbers_cm-1": "31i 30 37 51 65 74 84 87 109 114 138 171 198 236 241 274 287 306 327 430 471 814 957 1049 1064 1118 1170 1364 1394 1400 1420 1421 1439 2916 2917 2986 2994 3003 3007", "structure_Å": "C1 0.00 0.00 2.62; H2 -0.26 1.07 2.56; H3 0.07 -0.31 3.67; H4 -0.79 -0.58 2.12; N5 1.33 -0.23 1.95; C6 2.33 0.56 2.74; H7 2.34 0.24 3.79; H8 2.06 1.63 2.69; H9 3.34 0.44 2.33; Si10 1.62 -2.26 2.01; I11 1.79 -2.46 4.60; I12 -0.62 -4.23 2.48; I13 4.61 -2.37 2.11; Si(s) 1.79 0.35 0.01; Ti(s) 0.67 -3.81 0.08; Ti(s) 5.21 -3.52 -0.53; Ti(s) 4.37 -0.64 -0.07"}}, "notes": ["SiI3N(CH3)2* is taken as it lands from the gas, with no full bond from its Si to the slab. A form with one may be much lower, and may be the one in which it lands on another face.", "In rev-vdW-DF2, r²SCAN+rVV10, optB88-vdW the top lies below the reactants or the products, so the barrier is at least the rise to the higher of those."], "doubts": ["Some of these results are doubtful; see the notes after them."], "notes_on_the_results": {"doubts": ["On PET-MAD the molecule broke as it landed in 30 of 112 tries, so it probably also has a faster way to split than this one."]}, "run_times": ["a search for a fragment's poses with the learned potential PET-MAD (85 atoms): 2,529 s on 16 vCPUs (Intel Xeon).", "a search for a step's saddles with the learned potential PET-MAD (85 atoms): 2,810 s on 16 vCPUs (AMD EPYC).", "rev-vdW-DF2 search for a saddle and its ends in our DFT code, with the learned potential PET-MAD choosing the steps (85 atoms): 1,599 s on 16 vCPUs (Intel Xeon).", "rev-vdW-DF2 relaxation of a slab in our DFT code (72 atoms): 31 s on 16 vCPUs (AMD EPYC).", "rev-vdW-DF2 single point on a slab in our DFT code, with a search for lower electronic states, 3 runs (72 to 85 atoms): 82 to 1,055 s each on 16 vCPUs (AMD EPYC, Intel Xeon).", "r²SCAN+rVV10 single point on a slab in our DFT code, with a search for lower electronic states, 2 runs (72 to 85 atoms): 181 to 293 s each on 16 vCPUs (Intel Xeon).", "optB88-vdW single point on a slab in our DFT code, with a search for lower electronic states, 2 runs (72 to 85 atoms): 39 to 61 s each on 16 vCPUs (AMD EPYC).", "RPBE single point on a slab in our DFT code, with a search for lower electronic states, 2 runs (72 to 85 atoms): 40 to 119 s each on 16 vCPUs (AMD EPYC, Intel Xeon).", "searches for saddles and their ends with a learned potential, and not DFT (85 atoms): 32 s on one shared H100.", "rev-vdW-DF2 relaxation of a held top in our DFT code, with the learned potential PET-MAD choosing the steps (85 atoms): 246 s on 16 vCPUs (Intel Xeon).", "rev-vdW-DF2 force constants of an adsorbate by finite differences in our DFT code, 3 runs (85 atoms): 245 to 778 s each on 16 vCPUs (AMD EPYC, Intel Xeon)."]}